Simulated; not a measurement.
{"formula": "FeTe", "space_group": "P4/nmm", "property": "a calculation that gave no result", "of": "relaxed structure and ground state", "method": {"name": "OFR2", "program": "VASP 6.6.1", "in_general": "The crystal is relaxed with density functional theory in VASP, a plane-wave PAW code, using OFR2, a meta-GGA functional that takes the density's Laplacian in place of the orbitals' kinetic energy, with spin. DFT starts from a learned potential's guess (PET-MAD or PET-OMat) where that lies near the starting structure, and from the starting structure too where the guess goes far. A few collinear magnetic orders are tried wherever a moment survives, and the relaxation keeps the starting symmetry unless such an order lowers it. All this is at 0 K, for perfectly ordered crystals, without zero-point energy, spin–orbit coupling, a Hubbard U or long-range dispersion forces. VASP gives the energies, forces and stresses, and our own optimiser moves the atoms and the cell, with the stress corrected for the finite cutoff. In our tests 14 of 17 magnets with up to four atoms gave a result, for 4 to 38 core-hours each, and most larger ones hadn't after three hours on 16 CPUs. Its stress missed its energy's slope by enough to move the volumes of elemental H, Mn and Fe by 4 to 5%, and its forces on Zr were noisy by up to 0.08 eV/Å. Two elements that it doesn't take here converged in it to energies that seem too low by over 0.1 eV per atom, and a compound could do the same.", "caveats": ["Real crystals have extra Fe between the layers, as in Fe₁.₀₅Te. It is left out here."]}, "notes": ["Its times may leave out other runs that it had begun."], "structure": {"relaxed_in": null, "starting_structure": "a calculated one from the Materials Project", "before_relaxation": {"space_group": "P4/nmm", "origin_choice": 2, "cell": {"a": 3.656, "c": 6.515}, "sites": [["Fe", "2a", 0.75, 0.25, 0], ["Te", "2c", 0.25, 0.25, 0.2797]]}}, "notes_on_the_results": {"notes": ["The electrons did not reach self-consistency."]}, "run_times": {"this_calculation": ["VASP, OFR2 single point (4 atoms, 75 k-points, spin-polarised, light settings): 3.0 min on 4 vCPUs (AMD EPYC).", "The learned potential PET-OMat, finite-difference Hessian to precondition DFT's relaxation (4 atoms): 8 s on 4 vCPUs (AMD EPYC).", "VASP, OFR2 relaxation, with its SCF unconverged, 2 runs (4 atoms, 216 k-points, spin-polarised): 53 to 83 min each on 16 vCPUs (AMD EPYC).", "VASP, check of an input that wasn't run, unfinished: 2 s on 16 vCPUs (AMD EPYC).", "Together these used 36 vCPU-hours."]}}